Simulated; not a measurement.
{"formula": "LaLuO3", "space_group": "Pnma", "property": "orbital make-up of the electronic states", "method": {"name": "r²SCAN, with Löwdin's projections of the states", "program": "our DFT code", "known_error": "In our tests on 61 crystals, our DFT code and VASP agreed within 0.05 eV on a centre and 1 point on a share nine times in ten, but another choice of orbitals often changes a share by 10 to 60% of itself, and typically moves a centre by 0.1 eV, or by 0.3 for an early metal's d and 0.7 for a metal's p."}, "notes": ["Our DFT code projects the states on free atoms' orbitals, made orthogonal by Löwdin's method, and our own script averages over energy, so counts and shares are approximate.", "A shell's centre is the mean energy of the middle 80% of its filled states, over all its element's atoms, and its marks are the means around their 10% and 90% points. Its count includes its share of the bonds, so a formally empty shell has one too.", "What a shell has below the lowest energy that is counted, as in the 2s bands of N, O and F, is left out, so its count can be short.", "Energies are from the valence-band top, and states are counted down to −12 eV. A shell may have gaps between its marks, so its centre is a mean and needn't be a level. Weight in a distant band can pull a mark far out, and the centre too.", "The shares of the highest filled and the lowest empty state are means over any states that are degenerate with them. Those within 0.3 eV can differ, since a flatter band nearby can outweigh that state.", "The rest of the states lies in shells that aren't named, such as most elements' outer s, or in no orbital, as between the atoms. Most metals' empty p shells aren't projected on, so their neighbours' counts and shares take in part of that weight.", "The d shells of La and Lu are wide enough to take in part of the neighbours' states, so their weight in the filled states can be too high.", "The f shell of La is empty in the free atom, so its count is mixed in from other states, and its weight in the filled states depends much on the projection.", "r²SCAN puts the empty f levels of La too low, so their share of the lowest empty states can be too high.", "r²SCAN puts Lu's filled 4f levels too high, so their centre is too shallow, and their share of the highest filled states can be too high.", "These states are calculated without spin–orbit coupling, which would split Lu 4f.", "The remaining notes are on the crystal's structure and ground state.", "The gap in r²SCAN is typically 20 to 30% too narrow, by our tests."], "values": {"filled_shells": {"La 5d": {"electrons_per_atom": 1.2, "centre_eV": -2.29, "lower_mark_eV": -3.3, "upper_mark_eV": -1.0}, "La 4f": {"electrons_per_atom": 0.2, "centre_eV": -1.45, "lower_mark_eV": -2.7, "upper_mark_eV": -0.4}, "Lu 5d": {"electrons_per_atom": 1.2, "centre_eV": -2.39, "lower_mark_eV": -3.2, "upper_mark_eV": -1.1}, "Lu 4f": {"electrons_per_atom": 14.0, "centre_eV": -1.42, "lower_mark_eV": -2.0, "upper_mark_eV": -0.8}, "O 2p": {"electrons_per_atom": 4.9, "centre_eV": -1.81, "lower_mark_eV": -3.1, "upper_mark_eV": -0.4}}, "shares_within_0.3_eV_of_the_valence_band_top_percent": {"O 2p": 66, "Lu 4f": 28, "La 5d": 1, "La 4f": 1, "Lu 5d": 1, "the rest": 3}, "shares_within_0.3_eV_of_the_conduction_band_bottom_percent": {"La 4f": 65, "Lu 5d": 16, "La 5d": 14, "O 2p": 3, "the rest": 2}, "shares_of_the_highest_filled_state_percent": {"O 2p": 72, "Lu 4f": 26, "the rest": 2}, "shares_of_the_lowest_empty_state_percent": {"La 4f": 58, "Lu 5d": 30, "La 5d": 10, "O 2p": 1, "the rest": 1}}, "structure": {"cell": {"a": 6.007, "b": 8.373, "c": 5.819}, "sites": [["La", "4c", 0.049, 0.25, 0.4856], ["Lu", "4a", 0, 0, 0], ["O", "4c", 0.4496, 0.25, 0.6199], ["O", "8d", 0.1964, 0.5637, 0.6947]], "relaxed_in": "r²SCAN", "starting_structure": "a calculated one from the Materials Project"}, "ground_state": {"method": "r²SCAN", "program": "our DFT code", "energy_above_hull_meV_per_atom": 0, "magnetic_order": "none"}, "run_times": {"this_property": ["Our DFT code, r²SCAN single point with density of states (20 atoms, 60 k-points, 630-point k-mesh for the density of states): 38 s on 16 vCPUs (AMD EPYC)."]}}